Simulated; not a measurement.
{"formula": "Ru2CrAl", "space_group": "Fm-3m", "property": "optical response and colour of a metal", "method": {"name": "r²SCAN", "program": "dft", "known_error": "In our tests on 21 metals, its reflectance near 633 nm missed the measured one by 4 percentage points in the median, but by 19 to 28 in copper, TiN and AuAl₂, and in an earlier test by 38 in VN."}, "notes": ["The spectrum is that of independent particles, without local fields or spin–orbit coupling. The free electrons' damping isn't calculated, but taken as 0.1 eV. The transitions between bands are smeared by 0.1 eV, and their lifetimes, which would smooth peaks and dips, are left out.", "A reflectance is a flat surface's at normal incidence, and the colour is that of its mirror reflection in daylight. They and ε are means over polarisations. The film is free-standing and has that mean ε, and the sunlight is AM1.5G. The sphere is far smaller than the wavelength, and a value for a range is a mean over photon energy.", "These are the figures of the magnetic order that is given, and can change much with that order. The plasma energy and colour can be far off if the moments are false. Its magnetic order, with its orbitals, has less symmetry than the structure, and so adds to any difference between polarisations. Domains, or warmth, would average that part out.", "The lowest plasmon is taken as the first energy at which ε₁ rises through zero with an ε₂ under 2, or under 5 if that zero is sharp. The strongest peak of energy loss can lie far higher. Over 8 eV ε₁ often grazes zero, so the plasmon can be many eV wide, and another zero could have counted. Its energy hasn't been tested against measurement.", "The remaining notes are on the crystal's structure and ground state.", "r²SCAN puts the magnetic metals Cr, Fe and Co too low in energy beside many of their compounds, so one that has been made can seem unstable, most of all where that element is among its competing phases.", "r²SCAN can give a metal moments that are too large, or that the real one lacks, and can choose the wrong order."], "structure": {"cell": {"a": 5.938}, "sites": [["Ru", "8c", 0.25, 0.25, 0.25], ["Cr", "4a", 0, 0, 0], ["Al", "4b", 0.5, 0.5, 0.5]], "relaxed_in": "r²SCAN", "starting_structure": "a calculated one from the Open Quantum Materials Database"}, "values": {"unscreened_plasma_energy_of_free_electrons_eV": 2.59, "lowest_plasmon_eV": 20.11, "interband_onset_eV": null, "reflectance_percent": {"450 nm": 63, "550 nm": 62, "633 nm": 62, "650 nm": 62}, "permittivity_at_633_nm": {"ε1": 15, "ε2": 44}, "interband_ε2": {"0.5 eV": 28, "0.75 eV": 12, "1 eV": 21, "1.25 eV": 27, "1.5 eV": 41, "2 eV": 44, "3 eV": 31, "5 eV": 7.9}, "colour_CIELAB": {"L*": 83, "a*": 1, "b*": 0, "C*": 1}, "sunlight_absorbed_by_an_opaque_piece_percent": 40, "daylight_through_a_10_nm_film_percent": 10, "width_of_hyperbolic_range_eV": null, "absorption_of_a_small_sphere_in_water_um2_per_um3": {"400 to 700 nm": 6.9, "700 to 1350 nm": 1.8}, "mean_interband_ε2_from_800_to_2500_nm": 23}, "ground_state": {"method": "r²SCAN", "program": "dft", "energy_above_hull_meV_per_atom": 6, "magnetic_order": "antiferromagnetic"}, "notes_on_the_results": {"notes": ["The mean ε₁ first rises through zero at 0.57 eV, but with an ε₂ of 22 that is too damped to count as a plasmon. The lowest zero that is sharp, or has little loss, is the plasmon at 20.11 eV.", "Up to 8 eV, the mean ε₂ of the transitions between bands has local peaks of 44 at 1.8 eV and 6.1 at 6.5 eV. It is already over 1 at 0.3 eV, the lowest energy that is looked at, so no onset is given. A clear window, in which it stays under 1 just above the plasmon, is looked for only where the plasmon lies under 5 eV.", "At 633 nm, depending on the polarisation, the reflectance runs from 60 to 63%, a contrast of 3 points.", "The absorption of a small sphere of it in water has no strong, clear peak between 0.5 and 5 eV, but rises to 61 μm² per μm³ by 5 eV. The sphere's plasmon needs ε₁ near −3.5 and a small ε₂.", "From 0.49 eV to 0.62 eV, ε₁ is negative for one polarisation and positive for another. But to count as hyperbolic it has to be larger in size than ε₂ in both, and no such range is 0.05 eV wide. Within that stretch it comes nearest at 0.53 eV, where ε is −13 + 33i at 34° from a and 7.8 + 18i along c.", "The order of its spins splits polarisations that the structure makes alike, so its contrast between polarisations and any hyperbolic range may owe something to that order, and aren't given as values.", "The remaining notes are on the crystal's structure and ground state.", "The crystal lies 6 meV per atom above another structure of this formula, one from OQMD in space group P4/mmm."]}, "run_times": {"this_property": ["r²SCAN single point with independent-particle optics (16 atoms, 1,024 k-points, 226 bands, k·p interpolation between the k-points, spin-polarised): 2.6 min on 16 vCPUs (AMD EPYC)."]}}